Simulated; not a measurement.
{"material": "amorphous SiO₂/largely crystalline HfO₂ with an oxide layer of 50% Mo and 50% Pr", "family": "dipole layers between amorphous silica and largely crystalline hafnia", "design": {"dopant": "Pr", "codopant": "Mo", "share": 50}, "added_cations_1e14_per_cm2": {"Mo": 3.63, "Pr": 3.63}, "method": "Learned potentials made this structure. NEP89 quenched the two films, and PET-MAD relaxed them, and then, with every mass set to 25 u, melted the middle of the stack at 5000 K, held it at 3200 K for 4.5 ps, cooled it to 1400 K in 9 ps and then to 100 K, and relaxed it. r²SCAN in our DFT code at 500 eV (PAW, Γ point, dipole correction) then relaxed it for up to 12 steps, towards 0.12 eV/Å. Atoms tagged 0 stayed where the potentials put them, and those tagged 2 moved as one body. The undoped stacks' and crystalline oxides' values were calculated beforehand in our DFT code, with the same PAW files. A threshold shift is the vacuum step of a blank, which is the same stack with a layer of HfO₂, less this stack's. The learned potential is poor for open 4f shells, so it melted La in place of Pr, and only the DFT relaxation tells the two apart. There Pr is trivalent, with its 4f electrons held in the core, so their levels are left out of the gap.", "check_against_measurements": "This method missed its check: for six elements, differences between mean shifts were 0.32 V off, where 0.25 was allowed and predicting no change gives 0.44. That supports a large change's direction, and not its size. The other quantities are unchecked. No measured shift was compared for Mo. No measured shift was compared for Pr.", "limits": "There is no silicon channel, gate metal or fixed charge, and the layer was put at the interface by hand. The potentials have no explicit long-range electrostatics. PET-MAD's energies favour large dipoles more than r²SCAN's do, so it probably exaggerates differences between layers. The slab's free faces can set its gap. The melt's height is fixed by an assumed volume for each oxide, which the added thickness mostly repeats.", "note": "This is one small glass. Its step scatters from glass to glass by 0.6 to 1.2 V, depending on the layer, so only the mean of many is a prediction. A state's shares are as our DFT code divides it among the atoms, and another division would give other shares.", "caution": "Some of these results are doubtful; see the notes after them.", "zero_of_the_shifts": "The blank only adds HfO₂ to HfO₂, which should shift nothing, yet its vacuum step lies 0.26 ± 0.05 V from that of the stack with no layer, for an unknown cause. So the zero of these shifts is unsure by about that much, and those from the blank were mostly more negative than the measured ones.", "threshold_shift_of_all_cells_V": {"mean": -0.447, "standard_error": 0.077, "cells": 127, "mean_from_the_stack_with_no_layer": -0.185}, "r2SCAN": {"vacuum_step_hafnia_less_silica_eV": -2.167, "slab_gap_eV": 2.586, "highest_filled_state_shares": {"O": 0.95, "Si": 0.03, "Hf": 0.0, "Pr": 0.01, "Mo": 0.01}, "lowest_empty_state_shares": {"O": 0.38, "Si": 0.0, "Hf": 0.02, "Pr": 0.03, "Mo": 0.57}, "threshold_shift_V": 0.306, "largest_force_left_eV_per_angstrom": 0.286, "dopants": {"Mo": {"effective_coordination_number": 4.12, "oxygen_bond_angstrom": 1.799, "share_of_its_oxygens_on_Si": 0.21, "share_of_its_oxygens_on_Hf": 0.32}, "Pr": {"effective_coordination_number": 6.28, "oxygen_bond_angstrom": 2.457, "share_of_its_oxygens_on_Si": 0.26, "share_of_its_oxygens_on_Hf": 0.43}}, "Si_O_Si_bridges": 45, "oxygens_on_one_Si": 6, "O_O_bonds": 0}, "structure_from_the_learned_potentials": {"cell_angstrom": [10.5, 10.5, 30.0], "elements": "O O O O Si O Si O O O O O Si O O Si Si Si O Si Si O O O Si O Si O O Si O O O Si O O O O O Si Si O O Si O O O O O Si Si O O O O O O Si Si O Si O O O Si Si O O Si O O Si O Hf Hf O O O O O O O O O O O O Hf O O Hf Hf O O O Hf Hf O O Hf O Hf Hf O Hf Hf Hf Hf O O Hf O Hf O O O O O O O O O O Hf O O O O Hf Hf Hf Hf O O O O Hf O Hf O O Hf O O O Pr O O O O O Mo Pr Mo O O O O O O O O O Pr Mo Mo O Pr O O", "tags": "01001111001000010100011011110001001000001110110010001011111100011010110121211222221112211222122211121112112111222212111121112122211212222221211111111111111111111111111111", "positions_angstrom": [[7.958, 3.794, 7.531], [6.363, 8.604, 9.864], [5.118, 6.359, 5.231], [9.864, 5.05, 5.98], [2.888, 9.722, 9.447], [0.685, 3.314, 9.625], [4.571, 3.093, 10.08], [0.259, 7.48, 12.996], [9.252, 0.925, 7.682], [0.346, 1.408, 5.549], [4.473, 3.612, 11.621], [6.62, 9.999, 7.545], [1.799, 3.466, 8.493], [5.679, 4.941, 7.319], [5.818, 0.955, 5.372], [9.548, 7.627, 11.975], [1.825, 1.175, 6.227], [6.726, 8.789, 11.463], [1.164, 7.209, 6.438], [4.845, 2.131, 5.922], [5.746, 4.946, 5.687], [6.012, 3.744, 9.554], [6.769, 2.286, 11.984], [1.703, 10.051, 6.232], [0.239, 3.65, 11.142], [5.975, 7.733, 12.37], [8.154, 5.329, 11.179], [6.752, 4.89, 11.882], [5.318, 7.782, 7.56], [0.31, 5.913, 7.012], [3.46, 8.271, 5.886], [3.318, 6.218, 11.839], [8.858, 8.914, 8.711], [5.643, 9.071, 8.494], [3.08, 8.88, 10.816], [2.117, 8.838, 8.311], [7.311, 4.863, 5.222], [4.976, 3.59, 5.17], [1.847, 2.175, 7.515], [2.095, 8.552, 6.712], [9.166, 7.392, 9.249], [0.557, 2.144, 11.766], [7.556, 0.777, 9.758], [9.296, 1.217, 6.053], [9.705, 6.093, 19.209], [3.29, 3.53, 9.198], [4.357, 10.012, 8.812], [9.771, 6.56, 8.037], [10.193, 4.223, 13.931], [6.4, 3.652, 8.003], [5.002, 7.804, 5.96], [8.697, 2.614, 5.476], [10.215, 7.502, 10.487], [8.28, 0.032, 5.503], [6.262, 10.291, 11.814], [5.009, 1.534, 10.215], [0.392, 6.426, 15.99], [8.861, 0.068, 9.026], [6.43, 1.099, 10.906], [1.098, 10.082, 12.119], [6.719, 10.214, 5.907], [3.318, 1.574, 5.649], [5.481, 2.404, 7.432], [10.022, 0.308, 10.114], [0.807, 0.713, 10.977], [8.514, 4.124, 6.034], [2.08, 0.579, 9.91], [6.064, 8.851, 5.283], [5.9, 3.585, 12.402], [8.029, 6.323, 9.874], [1.253, 4.799, 7.744], [2.646, 9.421, 12.293], [6.261, 2.386, 23.006], [9.236, 9.332, 20.625], [7.725, 2.384, 24.399], [2.15, 10.125, 19.818], [1.528, 5.245, 18.405], [1.008, 5.886, 23.009], [1.008, 9.391, 23.006], [1.01, 2.389, 23.016], [8.983, 9.399, 22.808], [3.772, 7.64, 24.765], [1.794, 9.157, 16.94], [4.582, 5.746, 18.768], [2.258, 5.61, 14.303], [6.578, 4.132, 24.828], [3.735, 9.4, 22.809], [6.105, 7.485, 19.092], [4.655, 0.661, 21.061], [3.77, 4.138, 24.776], [5.148, 7.634, 23.299], [7.73, 5.883, 24.398], [5.366, 2.463, 19.268], [1.333, 7.639, 24.818], [8.986, 2.387, 22.816], [5.142, 0.636, 23.298], [6.261, 4.388, 18.842], [2.529, 7.241, 20.357], [2.594, 2.313, 19.112], [10.392, 0.639, 23.301], [7.862, 0.67, 20.141], [3.572, 9.195, 20.714], [1.343, 3.193, 17.856], [6.583, 7.634, 24.824], [4.066, 5.815, 20.731], [1.107, 10.454, 18.209], [7.73, 9.388, 24.395], [3.746, 2.56, 20.643], [10.156, 4.305, 21.15], [10.418, 2.184, 18.964], [2.48, 5.886, 24.395], [6.257, 9.386, 23.009], [2.479, 2.388, 24.403], [9.018, 4.138, 24.772], [2.506, 4.48, 20.787], [1.326, 0.636, 24.827], [4.503, 9.807, 15.599], [5.721, 3.942, 13.968], [9.969, 9.398, 18.756], [7.909, 3.799, 19.9], [9.017, 0.636, 24.773], [10.28, 7.578, 21.2], [4.996, 4.039, 21.2], [8.455, 5.84, 20.717], [6.575, 0.636, 24.824], [6.448, 5.811, 20.371], [3.768, 0.639, 24.772], [1.329, 4.14, 24.83], [10.395, 7.639, 23.296], [9.266, 2.337, 20.517], [1.014, 5.82, 20.239], [10.394, 4.136, 23.304], [7.806, 7.888, 20.34], [8.985, 5.889, 22.812], [9.022, 7.64, 24.765], [3.737, 5.884, 22.812], [2.479, 9.391, 24.393], [3.735, 2.391, 22.817], [5.142, 4.133, 23.303], [10.136, 3.799, 16.7], [6.259, 5.882, 23.013], [6.07, 0.6, 19.301], [4.952, 7.65, 21.164], [10.19, 0.596, 21.221], [7.033, 8.644, 15.304], [2.509, 0.276, 14.983], [8.368, 8.754, 11.797], [7.2, 6.03, 18.011], [2.98, 4.049, 16.622], [1.021, 4.913, 11.799], [7.238, 8.779, 17.991], [9.915, 5.0, 15.414], [9.042, 7.432, 17.425], [5.914, 9.285, 16.503], [5.799, 3.609, 16.892], [9.152, 4.067, 11.014], [5.003, 9.351, 19.304], [1.415, 1.433, 16.798], [3.992, 2.26, 15.031], [5.026, 7.817, 17.195], [2.594, 8.196, 13.362], [8.292, 5.753, 15.459], [8.649, 6.302, 12.395], [2.798, 6.599, 16.765], [1.927, 6.348, 12.782], [4.53, 3.807, 15.671], [3.438, 0.125, 12.965], [6.408, 6.415, 14.021], [6.201, 0.461, 17.291], [4.58, 5.677, 15.42]]}, "structure_after_r2SCAN": {"cell_angstrom": [10.5, 10.5, 30.0], "elements": "O O O O Si O Si O O O O O Si O O Si Si Si O Si Si O O O Si O Si O O Si O O O Si O O O O O Si Si O O Si O O O O O Si Si O O O O O O Si Si O Si O O O Si Si O O Si O O Si O Hf Hf O O O O O O O O O O O O Hf O O Hf Hf O O O Hf Hf O O Hf O Hf Hf O Hf Hf Hf Hf O O Hf O Hf O O O O O O O O O O Hf O O O O Hf Hf Hf Hf O O O O Hf O Hf O O Hf O O O Pr O O O O O Mo Pr Mo O O O O O O O O O Pr Mo Mo O Pr O O", "tags": "01001111001000010100011011110001001000001110110010001011111100011010110121211222221112211222122211121112112111222212111121112122211212222221211111111111111111111111111111", "positions_angstrom": [[7.958, 3.794, 7.531], [6.342, 8.564, 9.87], [5.118, 6.359, 5.231], [9.864, 5.05, 5.98], [2.881, 9.734, 9.45], [0.708, 3.35, 9.642], [4.576, 3.088, 10.086], [0.286, 7.484, 12.992], [9.252, 0.925, 7.682], [0.346, 1.408, 5.549], [4.54, 3.604, 11.638], [6.62, 9.999, 7.545], [1.799, 3.466, 8.493], [5.679, 4.941, 7.319], [5.818, 0.955, 5.372], [9.568, 7.656, 11.973], [1.825, 1.175, 6.227], [6.718, 8.724, 11.481], [1.164, 7.209, 6.438], [4.845, 2.131, 5.922], [5.746, 4.946, 5.687], [6.018, 3.73, 9.554], [6.832, 2.202, 11.922], [1.703, 10.051, 6.232], [0.314, 3.673, 11.178], [6.1, 7.632, 12.444], [8.214, 5.334, 11.198], [6.839, 4.827, 11.909], [5.318, 7.782, 7.56], [0.31, 5.913, 7.012], [3.46, 8.271, 5.886], [3.333, 6.376, 11.86], [8.858, 8.914, 8.711], [5.643, 9.071, 8.494], [3.058, 8.943, 10.853], [2.117, 8.838, 8.311], [7.311, 4.863, 5.222], [4.976, 3.59, 5.17], [1.847, 2.175, 7.515], [2.095, 8.552, 6.712], [9.176, 7.396, 9.25], [0.601, 2.158, 11.756], [7.489, 0.704, 9.721], [9.296, 1.217, 6.053], [9.901, 5.585, 19.193], [3.292, 3.53, 9.211], [4.357, 10.012, 8.812], [9.771, 6.56, 8.037], [10.414, 4.055, 13.87], [6.4, 3.652, 8.003], [5.002, 7.804, 5.96], [8.697, 2.614, 5.476], [10.231, 7.498, 10.487], [8.28, 0.032, 5.503], [6.199, 10.222, 11.811], [4.977, 1.519, 10.231], [0.474, 5.942, 16.176], [8.831, 0.066, 9.01], [6.392, 1.019, 10.884], [0.973, 10.035, 12.004], [6.719, 10.214, 5.907], [3.318, 1.574, 5.649], [5.481, 2.404, 7.432], [9.959, 0.4, 10.096], [0.772, 0.741, 10.933], [8.514, 4.124, 6.034], [2.046, 0.59, 9.869], [6.064, 8.851, 5.283], [5.99, 3.496, 12.368], [8.053, 6.324, 9.9], [1.253, 4.799, 7.744], [2.513, 9.503, 12.293], [6.437, 1.855, 23.023], [9.463, 8.825, 20.596], [7.901, 1.853, 24.416], [2.32, 9.658, 19.862], [1.747, 4.619, 18.403], [1.183, 5.356, 23.026], [1.184, 8.86, 23.023], [1.186, 1.859, 23.033], [9.159, 8.869, 22.825], [3.948, 7.109, 24.782], [2.317, 8.459, 17.037], [4.767, 5.246, 18.826], [2.399, 5.713, 14.349], [6.754, 3.601, 24.845], [3.911, 8.87, 22.827], [6.287, 7.013, 19.241], [4.892, 0.106, 21.087], [3.946, 3.607, 24.793], [5.324, 7.104, 23.316], [7.906, 5.352, 24.415], [5.659, 1.868, 19.281], [1.509, 7.108, 24.835], [9.162, 1.856, 22.834], [5.318, 0.106, 23.315], [6.435, 3.867, 18.946], [2.677, 6.709, 20.347], [2.898, 1.851, 19.067], [10.568, 0.109, 23.318], [8.083, 0.148, 20.078], [3.676, 8.625, 20.758], [1.584, 2.594, 17.785], [6.759, 7.104, 24.841], [4.204, 5.268, 20.751], [1.425, 9.753, 18.141], [7.906, 8.857, 24.412], [4.012, 1.966, 20.622], [10.347, 3.793, 21.174], [10.642, 1.777, 18.978], [2.656, 5.356, 24.412], [6.433, 8.855, 23.026], [2.654, 1.857, 24.42], [9.194, 3.608, 24.789], [2.676, 3.94, 20.828], [1.502, 0.106, 24.844], [5.13, 8.851, 15.087], [5.894, 3.757, 13.957], [10.222, 8.799, 18.711], [8.126, 3.308, 19.906], [9.193, 0.105, 24.79], [10.46, 7.051, 21.217], [5.2, 3.505, 21.17], [8.676, 5.346, 20.719], [6.751, 0.106, 24.841], [6.659, 5.306, 20.45], [3.944, 0.109, 24.789], [1.505, 3.61, 24.847], [10.571, 7.108, 23.313], [9.459, 1.816, 20.497], [1.19, 5.236, 20.202], [10.57, 3.605, 23.321], [7.998, 7.4, 20.416], [9.161, 5.358, 22.829], [9.198, 7.11, 24.782], [3.913, 5.353, 22.829], [2.655, 8.86, 24.41], [3.911, 1.861, 22.834], [5.318, 3.602, 23.32], [10.457, 3.144, 16.52], [6.435, 5.352, 23.03], [6.266, -0.06, 19.252], [5.107, 7.107, 21.206], [10.378, 0.077, 21.231], [7.587, 7.917, 15.658], [3.254, -0.214, 15.117], [8.38, 8.766, 11.772], [7.347, 5.638, 18.116], [3.206, 3.527, 16.5], [1.125, 4.933, 11.828], [7.336, 8.55, 18.228], [10.078, 4.523, 15.455], [9.104, 6.964, 17.411], [6.169, 8.672, 16.502], [6.082, 3.26, 16.959], [9.232, 4.1, 11.058], [5.063, 8.786, 19.378], [1.758, 0.752, 16.819], [4.581, 1.795, 15.075], [5.226, 7.36, 17.269], [2.558, 8.327, 13.42], [8.414, 5.165, 15.536], [8.692, 6.313, 12.422], [2.973, 6.071, 16.814], [1.96, 6.395, 12.823], [4.849, 3.424, 15.696], [3.258, 0.248, 12.961], [6.579, 6.2, 14.062], [5.93, -0.122, 17.201], [4.806, 5.315, 15.497]]}, "notes_on_the_results": {"known_limit": "Where our DFT code holds a lanthanide's 4f shell in the core, it uses pslibrary's PAW files with an added f projector. That projector was set by agreement with VASP, so a repeat in VASP isn't wholly independent. "}, "run_times": ["melt and quench of 2 cells with the learned potential PET-MAD, 64 runs (170 atoms): 4,188 to 8,327 s each on 4 vCPUs (AMD EPYC).", "r²SCAN relaxation in our DFT code, 128 runs (170 atoms): 178 to 1,289 s each on 16 vCPUs (AMD EPYC, Intel Xeon).", "HSE06 single point in our DFT code, 4 runs (170 atoms): 519 to 1,327 s each on 16 vCPUs (AMD EPYC, Intel Xeon)."]}